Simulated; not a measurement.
{"formula": "AlSiAsS", "space_group": "P3m1", "property": "Pockels effect", "method": {"name": "r²SCAN perturbation theory for χ⁽²⁾, the Raman tensors and the Born charges, and r²SCAN+rVV10 finite displacements for the vibrations at Γ, in a clamped cell at 0 K and at low optical frequency", "program": "The DFT code, with our own scripts for combining those by Veithen, Gonze and Ghosez's formula", "known_error": "In our tests on three crystals whose gaps in r²SCAN are under 1.5 eV, CdSe's r was 0.9 times the measured one, GaAs's 1.4 times, and CuCl's had the wrong sign."}, "notes": ["r is in Voigt's notation, with x along a and z along c. Symmetry gives the entries that aren't listed, and all change sign in the inverted crystal.", "Each largest value is over all polarisations of the light and directions of the field. The field's sense, which isn't given, is the one that makes r positive, and its parts' signs follow that.", "A field E changes the refractive index n by −n³rE/2.", "The remaining notes are on the crystal's structure and ground state.", "The gap in r²SCAN+rVV10 is typically 20 to 30% too narrow, by our tests."], "structure": {"cell": {"a": 3.641, "c": 7.882}, "sites": [["Al", "1a", 0, 0, 0], ["Si", "1a", 0, 0, 0.3082], ["As", "1b", "1/3", "2/3", 0.4474], ["S", "1c", "2/3", "1/3", 0.8759]], "relaxed_in": "r²SCAN+rVV10", "starting_structure": "a calculated one from the Alexandria database"}, "values": {"largest_r_pm_per_V": 2.0, "largest_n3r_pm_per_V": 29.9, "largest_n3r_over_the_permittivity_along_the_field_pm_per_V": 4.22, "of_the_largest_r": {"light_polarised": "along c", "field": "along c", "electrons_part_pm_per_V": 2.4, "ions_part_pm_per_V": -0.4, "clamped_permittivity_along_the_field": 5.52, "vibrations_that_give_most": [{"frequency_cm-1": 183, "part_pm_per_V": -0.2, "kinetic_energy": "49% on S, 38% on As and 12% on Al"}, {"frequency_cm-1": 374, "part_pm_per_V": -0.19, "kinetic_energy": "32% on Si, 31% on Al, 26% on S and 12% on As"}]}, "of_the_largest_n3r": {"light_polarised": "at θ = 73° from z and φ = −30° from x", "field": "at θ = 73° from z and φ = −30° from x", "refractive_index": 2.77, "r_pm_per_V": 1.41, "electrons_part_pm_per_V": 1.29, "ions_part_pm_per_V": 0.11, "vibrations_that_give_most": [{"frequency_cm-1": 375, "part_pm_per_V": 0.42, "kinetic_energy": "55% on Al and 44% on S"}, {"frequency_cm-1": 384, "part_pm_per_V": -0.27, "kinetic_energy": "74% on Si and 26% on As"}]}, "r_pm_per_V": {"r33": 2.0, "r51": -0.97, "r22": -0.88, "r13": -0.63}, "electrons_parts_pm_per_V": {"r33": 2.4, "r51": -0.82, "r22": -0.88, "r13": -0.53}, "ions_parts_pm_per_V": {"r33": -0.4, "r51": -0.15, "r22": 0.0, "r13": -0.11}, "refractive_indices_for_light_polarised": {"across c": 2.836, "along c": 2.268}}, "ground_state": {"method": "r²SCAN+rVV10", "program": "dft", "energy_above_hull_meV_per_atom": 102, "magnetic_order": "none"}, "notes_on_the_results": {"notes": ["The electrons' response keeps r²SCAN's own gap, which is about 1.8 eV on its k-mesh, though a mesh can miss the band edges. The cell is clamped, as above its acoustic resonances, so the part that a piezoelectric strain adds is left out.", "The ratio of n³r to the clamped permittivity along the field is largest for about the same light and field as r."]}, "run_times": {"this_property": ["r²SCAN DFPT Raman tensors and χ⁽²⁾ with their ground state (4 atoms, 147 k-points, 605-point k-mesh for the density and further k-points of its own for the field's response): 70 s on 16 vCPUs (Intel Xeon).", "r²SCAN+rVV10 finite-difference Γ-point phonons with their ground state (4 atoms, 243 k-points): 20 s on 16 vCPUs (Intel Xeon).", "r²SCAN DFPT permittivity and Born charges with their ground state (4 atoms, 243 k-points, further k-points of its own for the field's response): 28 s on 4 vCPUs (AMD EPYC).", "Together these used 26 vCPU-minutes."]}}